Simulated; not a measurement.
{"formula": "LiBaB9O15", "space_group": "R-3c", "property": "relaxed structure and ground state", "method": {"name": "rVV10", "program": "VASP 6.6.1", "in_general": "The crystal is relaxed with density functional theory in VASP, a plane-wave PAW code, using rVV10, a nonlocal van der Waals functional, with spin. DFT starts from a learned potential's guess (PET-MAD or PET-OMat) where that lies near the starting structure, and from the starting structure too where the guess goes far. A few collinear magnetic orders are tried wherever a moment survives, and the relaxation keeps the starting symmetry unless such an order lowers it. All this is at 0 K, for perfectly ordered crystals, without zero-point energy, spin–orbit coupling or a Hubbard U. VASP gives the energies, forces and stresses, and our own optimiser moves the atoms and the cell, with the stress corrected for the finite cutoff."}, "structure": {"cell": {"a": 11.055, "c": 17.135}, "sites": [["Li", "6a", 0, 0, 0.25], ["Ba", "6b", 0, 0, 0], ["B", "18e", 0.4295, 0, 0.25], ["B", "36f", 0.0649, 0.2669, 0.1883], ["O", "18e", 0.1707, 0, 0.25], ["O", "36f", 0.0166, 0.2701, 0.9733], ["O", "36f", 0.1078, 0.5536, 0.7931]], "relaxed_in": "rVV10", "starting_structure": "a measured one from the Crystallography Open Database", "before_relaxation": {"space_group": "R-3c", "cell": {"a": 10.964, "c": 17.033}, "sites": [["Li", "6a", 0, 0, 0.25], ["Ba", "6b", 0, 0, 0], ["B", "18e", 0.4306, 0, 0.25], ["B", "36f", 0.0646, 0.268, 0.1887], ["O", "18e", 0.1716, 0, 0.25], ["O", "36f", 0.016, 0.2688, 0.9725], ["O", "36f", 0.1067, 0.5514, 0.7933]]}}, "values": {"volume_Å3_per_atom": 11.63, "density_g_per_cm3": 2.65, "formation_energy_eV_per_atom": -2.633, "band_gap_eV": 5.26, "least_direct_gap_eV": 5.26, "magnetic_order": "none"}, "measured": ["The calculation began from the structure of COD 4336051 (Wu et al., Inorganic Chemistry, 2013, doi:10.1021/ic4015465)."], "notes_on_the_results": {"notes": ["Relaxed LiBaB₉O₁₅: space group R-3c, 52 atoms in the primitive cell, 11.63 Å³ per atom, 2.65 g/cm³", "Neighbours: Li has 3 O at 1.89 Å [LiO₃ trigonal plane]. Ba has 12 O (6 at 2.93 and 6 at 3.06 Å). B1 has 4 O (2 at 1.47 and 2 at 1.49 Å). B2 has 3 O (2 at 1.36 and 1 at 1.41 Å). O1 has 2 B at 1.41 Å (120° apart) and 1 Li at 1.89 Å. O2 and O3 have 2 B at 1.36 to 1.49 Å (118 to 122° apart) and 1 Ba at 2.93 to 3.06 Å.", "Formation energy: −2.633 eV per atom, from bcc Li (space group Im-3m), bcc Ba (space group Im-3m), α-rhombohedral B (space group R-3m) and O₂ molecules.", "Magnetism: no moments survive from a start with parallel spins.", "Band gap (rVV10): 5.26 eV, direct, at Γ."]}, "run_times": {"this_calculation": ["The learned potential PET-MAD, first guess at the structure, which DFT may not use (52 atoms): 15 s on 4 vCPUs (AMD EPYC).", "VASP, rVV10 single point, 2 runs (52 atoms): 3.2 min (3×3×3 k-mesh, spin-polarised, light settings) and 4.6 min (50 k-points) on 32 vCPUs (Intel Xeon).", "The learned potential PET-OMat, finite-difference Hessian to precondition DFT's relaxation (52 atoms): 10 s on 4 vCPUs (AMD EPYC).", "VASP, rVV10 relaxation (52 atoms, 3×3×3 k-mesh, 4 steps): 5.4 min on 32 vCPUs (AMD EPYC).", "VASP, rVV10 single point with band energies (52 atoms, 3×3×3 k-mesh, bands at 30 k-points): 5.3 min on 32 vCPUs (Intel Xeon).", "Together these used 9.9 vCPU-hours."]}}